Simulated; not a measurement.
{"formula": "Sc3Cu4Sn2Si2", "space_group": "Immm", "property": "orbital make-up of the electronic states", "method": {"name": "r²SCAN, with Löwdin's projections of the states", "program": "our DFT code", "known_error": "In our tests on 61 crystals, our DFT code and VASP agreed within 0.05 eV on a centre and 1 point on a share nine times in ten, but another choice of orbitals often changes a share by 10 to 60% of itself, and typically moves a centre by 0.1 eV, or by 0.3 for an early metal's d and 0.7 for a metal's p."}, "notes": ["Our DFT code projects the states on free atoms' orbitals, made orthogonal by Löwdin's method, and our own script averages over energy, so counts and shares are approximate.", "A shell's centre is the mean energy of the middle 80% of its filled states, over all its element's atoms, and its marks are the means around their 10% and 90% points. Its count includes its share of the bonds, so a formally empty shell has one too.", "Energies are from the Fermi level, and states are counted down to −12 eV, or −17 for Sc 3d, Sn 5s, Sn 5p and Si 3p. A shell may have gaps between its marks, so its centre is a mean and needn't be a level. Weight in a distant band can pull a mark far out, and the centre too.", "Densities of states are of both spins, and are converged to about 5%, except beside narrow peaks and in dips. Those at the Fermi level are averaged over about 0.1 eV, so beside a steep edge they take in its tail.", "The rest of the states lies in shells that aren't named, such as most elements' outer s, or in no orbital, as between the atoms. Most metals' empty p shells aren't projected on, so their neighbours' counts and shares take in part of that weight.", "The d shell of Sc is wide enough to take in part of the neighbours' states, so its weight in the filled states and at the Fermi level can be too high.", "These states are calculated without spin–orbit coupling, which would split Sn 5p.", "The remaining notes are on the crystal's structure and ground state.", "r²SCAN puts grey tin, the reference for Sn, about 0.1 eV per atom too far below white tin, the metal (against the real difference in Mehl et al., arXiv:2010.07168). So a metal's formation energy can be about 0.1 eV too high for each Sn atom, as our fit to measured intermetallics also finds, with a wide scatter. That changes its energy above the hull only where elemental Sn is a competing phase."], "values": {"filled_shells": {"Sc 3d": {"electrons_per_atom": 2.0, "centre_eV": -2.1, "lower_mark_eV": -6.3, "upper_mark_eV": -0.4}, "Cu 3d": {"electrons_per_atom": 9.7, "centre_eV": -3.64, "lower_mark_eV": -4.7, "upper_mark_eV": -2.5}, "Sn 5s": {"electrons_per_atom": 1.4, "centre_eV": -8.04, "lower_mark_eV": -9.9, "upper_mark_eV": -3.9}, "Sn 5p": {"electrons_per_atom": 3.3, "centre_eV": -2.89, "lower_mark_eV": -6.1, "upper_mark_eV": -1.0}, "Si 3p": {"electrons_per_atom": 3.5, "centre_eV": -3.4, "lower_mark_eV": -6.1, "upper_mark_eV": -0.8}}, "states_at_the_fermi_level_per_eV_per_atom": 0.19, "mean_states_per_eV_per_atom_in_ranges_from_the_fermi_level": {"−1.5 to 0 eV": 0.47, "−0.3 to 0 eV": 0.27, "0 to 0.3 eV": 0.16, "0 to 1.5 eV": 0.44}, "shares_at_the_fermi_level_percent": {"Sc 3d": 48, "Si 3p": 21, "Cu 3d": 13, "Sn 5p": 8, "the rest": 9}, "states_at_the_fermi_level_per_eV_per_atom_of_its_element": {"Sc 3d": 0.34, "Cu 3d": 0.069, "Sn 5s": 0.004, "Sn 5p": 0.09, "Si 3p": 0.22}}, "structure": {"cell": {"a": 4.045, "b": 6.709, "c": 13.603}, "sites": [["Sc", "2a", 0, 0, 0], ["Sc", "4j", 0.5, 0, 0.3669], ["Cu", "8l", 0, 0.307, 0.3142], ["Sn", "4h", 0, 0.206, 0.5], ["Si", "4i", 0, 0, 0.2162]], "relaxed_in": "r²SCAN", "starting_structure": "a calculated one from the Open Quantum Materials Database"}, "ground_state": {"method": "r²SCAN", "program": "our DFT code", "energy_above_hull_meV_per_atom": 60, "magnetic_order": "none"}, "notes_on_the_results": {"notes": ["Within 1.5 eV of the Fermi level the density of states, per eV and atom and averaged over about 0.1 eV, is highest (0.89) at +1.40 eV. Within 1.5 eV of the Fermi level it is lowest (0.15) at +0.15 eV."]}, "run_times": {"this_property": ["Our DFT code, r²SCAN single point with density of states (11 atoms, 9×9×9 k-mesh, 17×17×17 k-mesh for the density of states): 62 s on 16 vCPUs (AMD EPYC)."]}}